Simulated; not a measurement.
{"formula": "SiP2O7", "space_group": "P6_3/m", "property": "effective masses", "method": {"name": "r²SCAN without spin–orbit coupling or phonons, as the bare bands' conductivity masses, averaged over each edge's carriers at 300 K", "program": "The DFT code and BoltzTraP2 26.3.1", "known_error": "In our tests against HSE06 with spin–orbit coupling, r²SCAN's mean masses were 8% off for the electrons of 12 semiconductors and 13% off for the holes of nine, which were mostly too light."}, "notes": ["A carrier's mass is the harmonic mean over directions.", "The distance to the next band is the least at one k-point, among the states within 0.1 eV of the edge.", "The remaining notes are on the crystal's structure and ground state.", "A real form can lie above another if it is made at high pressure or temperature. DFT can also misrank two forms, as r²SCAN puts rutile above anatase, and hcp Co above bcc.", "The gap in r²SCAN is typically 20 to 30% too narrow, by our tests."], "values": {"electron_mass_mₑ": 0.53, "electron_masses_by_direction_mₑ": {"in the ab plane": 0.58, "along c": 0.45}, "electron_density_of_states_mass_mₑ": 0.53, "effective_density_of_conduction_states_at_300_K_per_cm3": 9.7e+18, "conduction_bottom_at": "Γ", "distance_to_the_next_conduction_band_eV": 1.05, "hole_mass_mₑ": 2.8, "hole_masses_by_direction_mₑ": {"in the ab plane": 5.0, "along c": 1.5}, "hole_density_of_states_mass_mₑ": 5.3, "effective_density_of_valence_states_at_300_K_per_cm3": 3.1e+20, "valence_top_at": "Γ", "distance_to_the_next_valence_band_eV": 0.0}, "structure": {"cell": {"a": 4.718, "c": 12.032}, "sites": [["Si", "2b", 0, 0, 0], ["P", "4f", "1/3", "2/3", 0.12], ["O", "2c", "1/3", "2/3", 0.25], ["O", "12i", 0.0637, 0.3298, 0.086]], "relaxed_in": "r²SCAN", "starting_structure": "a measured one from the Crystallography Open Database"}, "ground_state": {"method": "r²SCAN", "program": "dft", "energy_above_hull_meV_per_atom": 6, "magnetic_order": "none"}, "notes_on_the_results": {"notes": ["Two bands meet at the valence top.", "The remaining notes are on the crystal's structure and ground state.", "The crystal's relaxation began in space group P6_3 with 20 atoms in the primitive cell, and ended within 0.03 Å of the higher symmetry of space group P6_3/m.", "The crystal lies 6 meV per atom above another structure of this formula, a measured one (COD 8103663) in space group P2_1/c."]}, "run_times": {"this_property": ["r²SCAN single point with band energies, 3 runs (20 atoms, 50 k-points): from 3 s (bands at 1 k-point) to 16 s (bands at 42 k-points) on 4 vCPUs (AMD EPYC), summing to 25 s.", "r²SCAN single point with band energies, 4 runs (20 atoms, 50 k-points): from 10 s (bands at 197 k-points) to 28 s (bands at 320 k-points) on 16 vCPUs, summing to 79 s.", "BoltzTraP2, band interpolation and Boltzmann transport (20 atoms, 5 bands, 486 irreducible k-points): 20 s on 4 vCPUs (AMD EPYC).", "Together these used 24 vCPU-minutes."]}}